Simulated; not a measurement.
{"material": "amorphous SiO₂/largely crystalline HfO₂ with an oxide layer of 75% Na and 25% Ti", "family": "dipole layers between amorphous silica and largely crystalline hafnia", "design": {"dopant": "Ti", "codopant": "Na", "share": 75}, "added_cations_1e14_per_cm2": {"Na": 5.44, "Ti": 1.81}, "method": "Learned potentials made this structure. NEP89 quenched the two films, and PET-MAD relaxed them, and then, with every mass set to 25 u, melted the middle of the stack at 5000 K, held it at 3200 K for 4.5 ps, cooled it to 1400 K in 9 ps and then to 100 K, and relaxed it. r²SCAN at 500 eV (PAW, Γ point, dipole correction) then relaxed it for up to 12 steps, towards 0.12 eV/Å. Atoms tagged 0 stayed where the potentials put them, and those tagged 2 moved as one body. The undoped stacks' and crystalline oxides' values were calculated beforehand in the DFT code, with the same PAW files. A threshold shift is the vacuum step of a blank, which is the same stack with a layer of HfO₂, less this stack's.", "check_against_measurements": "This method missed its check: for six elements, differences between mean shifts were 0.32 V off, where 0.25 was allowed and predicting no change gives 0.44. That supports a large change's direction, and not its size. The other quantities are unchecked. No measured shift was compared for Na. Measured with Ti alone, in other stacks: about +0.25 V for 1 nm of its oxide (Maeng et al., Applied Physics Letters 96, 082905, 2010).", "limits": "There is no silicon channel, gate metal or fixed charge, and the layer was put at the interface by hand. The potentials have no explicit long-range electrostatics. PET-MAD's energies favour large dipoles more than r²SCAN's do, so it probably exaggerates differences between layers. The slab's free faces can set its gap. The melt's height is fixed by an assumed volume for each oxide, which the added thickness mostly repeats.", "note": "This is one small glass. Its step scatters from glass to glass by 0.6 to 1.2 V, depending on the layer, so only the mean of many is a prediction. A state's shares are as the DFT code divides it among the atoms, and another division would give other shares.", "zero_of_the_shifts": "The blank only adds HfO₂ to HfO₂, which should shift nothing, yet its vacuum step lies 0.26 ± 0.05 V from that of the stack with no layer, for an unknown cause. So the zero of these shifts is unsure by about that much, and those from the blank were mostly more negative than the measured ones.", "threshold_shift_of_all_cells_V": {"mean": -1.309, "standard_error": 0.075, "cells": 128, "mean_from_the_stack_with_no_layer": -1.045}, "r2SCAN": {"vacuum_step_hafnia_less_silica_eV": 1.019, "slab_gap_eV": 3.096, "highest_filled_state_shares": {"O": 0.95, "Si": 0.0, "Hf": 0.04, "Ti": 0.0, "Na": 0.0}, "lowest_empty_state_shares": {"O": 0.2, "Si": 0.02, "Hf": 0.0, "Ti": 0.77, "Na": 0.0}, "threshold_shift_V": -2.519, "largest_force_left_eV_per_angstrom": 0.116, "dopants": {"Na": {"effective_coordination_number": 4.97, "oxygen_bond_angstrom": 2.401, "share_of_its_oxygens_on_Si": 0.71, "share_of_its_oxygens_on_Hf": 0.39}, "Ti": {"effective_coordination_number": 4.52, "oxygen_bond_angstrom": 1.875, "share_of_its_oxygens_on_Si": 0.7, "share_of_its_oxygens_on_Hf": 0.3}}, "Si_O_Si_bridges": 42, "oxygens_on_one_Si": 12, "O_O_bonds": 0}, "structure_from_the_learned_potentials": {"cell_angstrom": [10.5, 10.5, 28.0], "elements": "O Si O O O O Si O O O Si O O O Si O O Si O Si O Si O O O Si O Si Si O Si Si O O O O Si O O O O O Si O O O O O Si Si Si Si O O O O O O O O Si O O Si Si Si O O Si O Si O O Hf O Hf Hf Hf Hf O Hf O Hf Hf O O Hf O Hf O Hf O Hf O O Hf O O O Hf O Hf O O O O O O O O O O Hf O O O O O O O O O O O Hf Hf Hf O Hf O O Hf O O O O Hf O Hf O Hf O O O O O Ti O Na O Na Na Na Ti Na O Na O O", "tags": "010100001001101001000101011101000010001111011110110101011011111010010011112211221221121212112222111112212221122121222111122212211112121112222121111111111111111", "positions_angstrom": [[2.121, 7.28, 5.074], [6.224, 8.58, 9.788], [10.264, 1.556, 7.809], [7.51, 4.769, 9.59], [2.691, 8.242, 7.564], [8.355, 8.876, 6.629], [4.831, 10.38, 5.958], [0.05, 10.174, 5.848], [7.237, 9.67, 10.37], [6.27, 8.581, 8.197], [0.687, 0.964, 6.585], [2.506, 9.16, 11.378], [1.309, 2.365, 9.8], [10.127, 7.461, 5.445], [2.071, 7.562, 11.229], [0.096, 8.623, 7.861], [5.405, 4.219, 6.224], [6.177, 5.575, 9.873], [1.073, 3.748, 7.414], [0.381, 2.865, 8.568], [3.674, 9.359, 5.379], [1.064, 1.939, 14.017], [3.021, 3.514, 5.551], [9.09, 8.652, 11.83], [0.8, 4.905, 5.09], [5.743, 0.414, 13.402], [7.773, 6.096, 15.576], [8.949, 4.549, 10.397], [0.868, 6.426, 5.658], [9.79, 3.864, 9.185], [1.425, 3.586, 5.839], [3.498, 0.993, 8.18], [4.831, 1.484, 5.484], [4.603, 10.494, 7.55], [6.544, 7.089, 10.298], [6.742, 6.724, 6.467], [9.913, 8.779, 6.399], [4.023, 2.496, 7.782], [3.424, 0.655, 9.769], [3.009, 3.803, 10.939], [9.036, 6.5, 13.32], [1.58, 3.375, 14.546], [6.857, 8.356, 6.711], [5.249, 4.969, 11.047], [3.156, 6.436, 11.626], [0.508, 4.173, 11.673], [8.458, 4.032, 14.205], [1.055, 6.288, 7.277], [3.828, 4.916, 11.838], [8.984, 5.559, 14.669], [1.317, 7.613, 8.166], [9.633, 7.12, 11.989], [0.813, 2.128, 5.436], [0.764, 7.353, 12.164], [2.126, 0.716, 7.328], [4.585, 0.321, 12.175], [1.662, 1.806, 12.421], [6.137, 9.443, 5.715], [9.952, 1.944, 13.788], [1.578, 7.272, 9.701], [3.844, 10.078, 10.951], [8.437, 3.531, 11.547], [3.733, 4.456, 13.334], [5.452, 5.758, 6.837], [7.967, 9.859, 11.816], [3.242, 7.932, 6.046], [4.287, 6.706, 6.23], [4.731, 8.928, 10.267], [4.372, 2.923, 6.239], [5.309, 5.519, 8.444], [1.562, 3.074, 11.311], [9.349, 6.11, 10.755], [4.223, 2.081, 18.404], [7.783, 5.914, 17.657], [2.589, 3.428, 20.905], [4.339, 4.843, 21.391], [4.339, 5.907, 17.542], [9.596, 3.158, 18.797], [4.339, 10.09, 21.404], [6.093, 5.955, 21.11], [5.988, 8.512, 18.817], [9.588, 3.425, 20.909], [0.839, 4.84, 21.391], [2.639, 8.582, 18.729], [6.385, 1.843, 17.055], [2.588, 0.703, 21.108], [9.609, 8.43, 18.809], [4.338, 8.716, 22.876], [0.758, 0.454, 17.239], [7.835, 3.467, 22.863], [4.612, 0.715, 16.752], [6.135, 4.567, 17.4], [9.59, 2.174, 22.493], [2.588, 8.677, 20.921], [4.335, 3.471, 22.861], [0.84, 10.088, 21.404], [9.49, 4.524, 17.416], [10.485, 5.598, 15.31], [1.062, 2.044, 18.494], [0.746, 5.92, 17.489], [9.559, 7.035, 17.356], [7.841, 4.84, 21.394], [0.838, 6.275, 22.921], [0.873, 7.35, 19.009], [4.339, 1.032, 22.921], [6.086, 3.43, 20.907], [6.086, 8.678, 20.921], [0.863, 4.582, 19.21], [7.835, 4.548, 19.302], [0.84, 1.03, 22.922], [0.842, 3.469, 22.861], [7.853, 9.863, 19.287], [2.589, 7.422, 22.5], [4.289, 4.579, 19.218], [7.844, 6.274, 22.924], [9.589, 0.697, 21.113], [6.091, 0.703, 21.11], [2.546, 7.017, 17.207], [2.462, 4.359, 17.079], [7.847, 2.033, 19.111], [9.552, 9.765, 17.214], [9.59, 5.953, 21.106], [9.587, 8.674, 20.919], [4.339, 6.276, 22.92], [6.088, 3.139, 18.738], [7.838, 10.088, 21.406], [6.089, 2.178, 22.491], [4.338, 5.363, 15.597], [2.625, 3.273, 18.797], [9.509, 1.759, 17.187], [0.837, 9.871, 19.136], [2.59, 2.179, 22.49], [6.181, 9.832, 17.215], [2.588, 5.955, 21.105], [4.271, 7.353, 19.052], [4.111, 2.432, 15.646], [7.883, 0.581, 17.686], [7.839, 1.029, 22.926], [9.59, 7.421, 22.5], [0.839, 8.716, 22.876], [6.091, 7.424, 22.502], [7.778, 7.378, 19.077], [7.834, 8.715, 22.877], [5.995, 7.105, 17.276], [6.63, 1.803, 13.404], [6.836, 9.699, 12.999], [3.3, 3.932, 15.23], [1.245, 0.879, 15.231], [1.248, 5.399, 13.48], [4.371, 9.826, 19.294], [10.04, 3.287, 15.686], [6.467, 8.129, 15.283], [6.303, 3.821, 15.229], [8.382, 2.484, 12.992], [3.085, 4.516, 8.805], [8.698, 0.767, 11.893], [0.378, 0.04, 11.54], [2.742, 10.152, 17.229], [5.092, 0.052, 14.819]]}, "structure_after_r2SCAN": {"cell_angstrom": [10.5, 10.5, 28.0], "elements": "O Si O O O O Si O O O Si O O O Si O O Si O Si O Si O O O Si O Si Si O Si Si O O O O Si O O O O O Si O O O O O Si Si Si Si O O O O O O O O Si O O Si Si Si O O Si O Si O O Hf O Hf Hf Hf Hf O Hf O Hf Hf O O Hf O Hf O Hf O Hf O O Hf O O O Hf O Hf O O O O O O O O O O Hf O O O O O O O O O O O Hf Hf Hf O Hf O O Hf O O O O Hf O Hf O Hf O O O O O Ti O Na O Na Na Na Ti Na O Na O O", "tags": "010100001001101001000101011101000010001111011110110101011011111010010011112211221221121212112222111112212221122121222111122212211112121112222121111111111111111", "positions_angstrom": [[2.121, 7.28, 5.074], [6.185, 8.612, 9.785], [10.264, 1.556, 7.809], [7.548, 4.853, 9.54], [2.691, 8.242, 7.564], [8.355, 8.876, 6.629], [4.831, 10.38, 5.958], [0.05, 10.174, 5.848], [7.162, 9.748, 10.338], [6.27, 8.581, 8.197], [0.687, 0.964, 6.585], [2.498, 9.203, 11.402], [1.363, 2.399, 9.743], [10.127, 7.461, 5.445], [2.07, 7.615, 11.226], [0.096, 8.623, 7.861], [5.405, 4.219, 6.224], [6.202, 5.609, 9.86], [1.073, 3.748, 7.414], [0.381, 2.865, 8.568], [3.674, 9.359, 5.379], [1.104, 2.056, 13.926], [3.021, 3.514, 5.551], [9.065, 8.716, 11.716], [0.8, 4.905, 5.09], [5.744, 0.479, 13.371], [7.788, 6.248, 15.391], [9.004, 4.602, 10.348], [0.868, 6.426, 5.658], [9.757, 3.848, 9.12], [1.425, 3.586, 5.839], [3.498, 0.993, 8.18], [4.831, 1.484, 5.484], [4.603, 10.494, 7.55], [6.528, 7.131, 10.304], [6.742, 6.724, 6.467], [9.913, 8.779, 6.399], [4.023, 2.496, 7.782], [3.416, 0.673, 9.76], [2.967, 3.934, 10.848], [8.886, 6.495, 13.061], [1.584, 3.487, 14.465], [6.857, 8.356, 6.711], [5.266, 5.006, 11.023], [3.158, 6.502, 11.647], [0.444, 4.21, 11.52], [8.435, 4.092, 14.11], [1.055, 6.288, 7.277], [3.834, 4.971, 11.782], [8.953, 5.658, 14.472], [1.317, 7.613, 8.166], [9.605, 7.181, 11.836], [0.813, 2.128, 5.436], [0.723, 7.427, 12.112], [2.126, 0.716, 7.328], [4.605, 0.354, 12.132], [1.712, 1.916, 12.345], [6.137, 9.443, 5.715], [9.992, 2.038, 13.664], [1.617, 7.294, 9.692], [3.83, 10.106, 10.944], [8.414, 3.62, 11.486], [3.734, 4.442, 13.242], [5.452, 5.758, 6.837], [7.942, 9.932, 11.755], [3.242, 7.932, 6.046], [4.287, 6.706, 6.23], [4.679, 8.938, 10.23], [4.372, 2.923, 6.239], [5.309, 5.519, 8.444], [1.559, 3.138, 11.226], [9.432, 6.192, 10.564], [4.302, 2.276, 18.314], [7.874, 6.1, 17.47], [2.677, 3.656, 20.697], [4.428, 5.07, 21.183], [4.446, 6.109, 17.359], [9.68, 3.361, 18.61], [4.427, 10.317, 21.197], [6.182, 6.182, 20.903], [6.096, 8.701, 18.622], [9.676, 3.652, 20.701], [0.927, 5.068, 21.183], [2.712, 8.751, 18.529], [6.431, 2.019, 16.912], [2.677, 0.93, 20.901], [9.678, 8.631, 18.612], [4.426, 8.944, 22.668], [0.812, 0.632, 17.092], [7.923, 3.695, 22.656], [4.67, 0.81, 16.77], [6.222, 4.754, 17.226], [9.678, 2.402, 22.285], [2.676, 8.904, 20.713], [4.424, 3.698, 22.654], [0.928, 10.316, 21.197], [9.582, 4.722, 17.222], [10.465, 5.746, 15.032], [1.147, 2.24, 18.312], [0.828, 6.116, 17.33], [9.647, 7.228, 17.149], [7.929, 5.068, 21.186], [0.927, 6.502, 22.714], [0.954, 7.547, 18.816], [4.428, 1.259, 22.713], [6.174, 3.658, 20.699], [6.175, 8.905, 20.713], [0.942, 4.795, 19.02], [7.934, 4.748, 19.097], [0.928, 1.258, 22.715], [0.93, 3.696, 22.654], [7.951, 10.063, 19.088], [2.678, 7.649, 22.292], [4.356, 4.8, 19.01], [7.933, 6.502, 22.717], [9.677, 0.925, 20.906], [6.179, 0.93, 20.903], [2.636, 7.197, 17.019], [2.469, 4.541, 16.901], [7.94, 2.236, 18.926], [9.625, 9.954, 17.016], [9.679, 6.18, 20.899], [9.676, 8.902, 20.712], [4.427, 6.503, 22.712], [6.174, 3.335, 18.567], [7.926, 10.316, 21.199], [6.178, 2.406, 22.284], [4.405, 5.455, 15.442], [2.701, 3.468, 18.628], [9.597, 1.957, 16.998], [0.9, 10.071, 18.944], [2.678, 2.406, 22.282], [6.321, 9.993, 17.023], [2.676, 6.182, 20.898], [4.358, 7.568, 18.868], [4.078, 2.525, 15.627], [7.968, 0.79, 17.501], [7.928, 1.257, 22.718], [9.679, 7.648, 22.292], [0.928, 8.943, 22.668], [6.179, 7.651, 22.294], [7.869, 7.566, 18.883], [7.923, 8.942, 22.67], [6.079, 7.292, 17.087], [6.629, 1.863, 13.337], [6.843, 9.756, 12.971], [3.322, 4.034, 15.165], [1.301, 0.924, 15.045], [1.274, 5.433, 13.324], [4.494, 10.082, 18.997], [10.088, 3.483, 15.524], [6.53, 8.328, 15.12], [6.299, 3.868, 15.134], [8.378, 2.562, 12.927], [3.036, 4.589, 8.731], [8.7, 0.817, 11.849], [0.354, -0.072, 12.13], [2.777, 10.298, 17.063], [5.081, 0.15, 14.775]]}, "run_times": ["melt and quench of 2 cells with the learned potential PET-MAD, 64 runs (159 atoms): 2,550 to 6,234 s each on 4 vCPUs (AMD EPYC, Intel Xeon).", "r²SCAN relaxation, 128 runs (159 atoms): 99 to 938 s each on 16 vCPUs (AMD EPYC, Intel Xeon).", "HSE06 single point, 4 runs (159 atoms): 542 to 815 s each on 16 vCPUs (AMD EPYC, Intel Xeon)."]}